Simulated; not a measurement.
{"formula": "Sr7HfN6", "space_group": "Pbcn", "property": "spin–orbit splittings at the band edges", "method": {"name": "r²SCAN with spin–orbit coupling", "program": "dft", "known_error": "In our tests on 11 semiconductors with no atom heavier than tellurium, r²SCAN's split-off energies were typically 5% under the measured ones (in Carrier and Wei, arXiv:cond-mat/0403409), while its gaps are usually too narrow, and its spin splittings have had only one test against measurement (Sakano et al., arXiv:1205.3005)."}, "notes": ["The bands, and so the gap, were made self-consistent with spin–orbit coupling, with no atom moved.", "The crystal has an inversion, which with time reversal keeps every level twofold, so no band's spins are split.", "Coordinates of k are in the reciprocal axes of the conventional cell.", "The remaining notes are on the crystal's structure and ground state.", "The gap in r²SCAN is typically 20 to 30% too narrow, by our tests."], "structure": {"cell": {"a": 12.004, "b": 6.739, "c": 13.922}, "sites": [["Sr", "4c", 0, 0.0406, 0.25], ["Sr", "8d", 0.0377, 0.2279, 0.5148], ["Sr", "8d", 0.2151, 0.3906, 0.1153], ["Sr", "8d", 0.2338, 0.3392, 0.8707], ["Hf", "4c", 0, 0.5429, 0.25], ["N", "8d", 0.0743, 0.3592, 0.3482], ["N", "8d", 0.1236, 0.2725, 0.6959], ["N", "8d", 0.162, 0.0945, 0.995]], "relaxed_in": "r²SCAN", "starting_structure": "a calculated one from the Materials Project"}, "values": {"r²SCAN_gap_without_the_coupling_eV": 1.57, "r²SCAN_gap_with_the_coupling_eV": 1.57, "valence_top_at": "near k = (0, 0.08, 0)", "conduction_bottom_at": "Γ", "valence_spin_splitting_meV": 0, "valence_spin_splitting_coefficient_α_eV_Å": 0, "conduction_spin_splitting_meV": 0, "conduction_spin_splitting_coefficient_α_eV_Å": 0}, "ground_state": {"method": "r²SCAN", "program": "dft", "energy_above_hull_meV_per_atom": 25, "magnetic_order": "none"}, "notes_on_the_results": {"notes": ["Without the coupling, neither edge is a threefold level that lies clear of the other bands, so no split-off energy is given."]}, "run_times": {"this_property": ["r²SCAN+SOC single point with band energies (56 atoms, 8 k-points, with a search for the band edges over many further k-points): 3.0 min on 16 vCPUs (Intel Xeon)."]}}